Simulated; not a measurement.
{"formula": "Ag3IrF6", "space_group": "P2_1/c", "property": "band gap under pressure", "method": {"name": "r²SCAN, from cells of slightly less and more volume with the shape and atoms relaxed, at 0 K", "program": "dft", "known_error": "In our tests of r²SCAN on nine mostly stiff crystals without moments, the gap's dE/d ln V was on average 1.0 eV from the measured one and its dE/dP 7 meV per GPa, though a soft crystal's error per GPa can be many times that."}, "notes": ["The remaining notes are on the crystal's structure and ground state.", "The ground state's two gaps alone don't show whether spin–orbit coupling has inverted the bands.", "r²SCAN puts Cu's and Ag's filled d levels too high, so such a compound's gap is typically 1 to 2 eV too narrow, and can close.", "With spin–orbit coupling a gap in r²SCAN is usually too narrow, unless the bands are inverted, so it needn't be nearer the real one than the gap without."], "caution": "Some of these results are doubtful; see the notes after them.", "values": {"gap_slope_with_pressure_meV_per_GPa": 6.2, "gap_slope_with_log_volume_eV": -0.31, "least_direct_gap_slope_with_log_volume_eV": -0.31, "hydrostatic_bulk_modulus_GPa": 49.0}, "structure": {"cell": {"a": 5.814, "b": 6.18, "c": 9.292, "beta": 121.28}, "sites": [["Ag", "2a", 0, 0, 0], ["Ag", "4e", 0.2051, 0.0749, 0.7459], ["Ir", "2d", 0.5, 0, 0.5], ["F", "4e", 0.165, 0.1617, 0.4493], ["F", "4e", 0.2568, 0.7389, 0.4172], ["F", "4e", 0.4104, 0.062, 0.2634]], "relaxed_in": "r²SCAN", "starting_structure": "a calculated one from the Alexandria database"}, "ground_state": {"method": "r²SCAN", "program": "dft", "energy_above_hull_meV_per_atom": 13, "band_gap_eV": 0.56, "band_gap_with_spin_orbit_eV": 0.26, "magnetic_order": "none"}, "notes_on_the_results": {"notes": ["With 2% less and more volume (steps of 0.02 in ln V), and the shape and atoms relaxed, the pressure changes by +1.05 and −0.91 GPa, which is a bulk modulus of 49.0 GPa. Each 1% of volume changes a by 0.61%, b by −0.51% and c by 1.26%, and the angles too.", "The r²SCAN gap changes by +5 meV when squeezed and by −7 meV when stretched, so dE/d ln V is −0.31 eV and dE/dP is 6.2 meV per GPa.", "The gap stays direct, so the least direct gap has nearly the same slope.", "A slope of under 1 eV in the volume is within the method's error, so even its sign is unsure.", "Spin–orbit coupling more than halves the gap in r²SCAN, so these values, which leave it out, may be far off."]}, "run_times": {"this_property": ["r²SCAN relaxation in a fixed cell, 9 runs (20 atoms, 126 k-points): from 12 s (2 steps) to 51 s (5 steps) on 16 vCPUs, summing to 4.1 min.", "r²SCAN single point with band energies, 3 runs (20 atoms, 90 k-points): from 9 s to 17 s (both of those: bands at 59 k-points) on 16 vCPUs (AMD EPYC), summing to 36 s.", "Together these used 76 vCPU-minutes."]}}